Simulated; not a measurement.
{"series": "Al in place of the oxide's cation in the middle of the oxide, for monoclinic HfO₂ between electrodes, by the electrode", "what_changes": "the electrode", "about": "These values are gathered from the members' own records, and the series may have further members that aren't given here. A pair of members is compared in the methods that have both. The methods disagree on it if two put it in opposite orders, each by more than any stated margin, and it's otherwise too close to tell if one is within that margin. Signs are counted likewise. A percentage is null where the mean size is within the margin. Agreement between methods doesn't show that they're right.", "quantities": [{"quantity": "the formation energy at the electrode's Fermi level, with atoms from their elements, in eV", "methods_and_checks": ["Plane-wave PAW DFT, with waves that fade out about a cutoff of 510 eV and end at 561, a shifted 2×2×1 k-mesh and 0.2 eV of Gaussian smearing, extrapolated to none. The meta-GGA r²SCAN relaxed all the atoms, and so did the screened hybrid HSE06 for a defect that was put over 3.5 Å into the oxide. The other values, with the meta-GGA LAK's and the GGA PBEsol's, are single points on r²SCAN's structures. Each functional's last run had a search for lower electronic states, and a free spin unless a note says otherwise. A hybrid gives the oxide the widest gap of these, and is the least suited to the metal. Against 10 measured barriers for electrons, in stacks with stoichiometric interfaces, HSE06 was 1.34 eV off on average (42% of their size), mostly too low. That failed our check, as it did no better between like cases than predicting no change. Against 8 measured barriers for electrons, in stacks with oxidised interfaces, HSE06 was 0.80 eV off on average (25% of their size), mostly too low. That failed our check, as it did no better between like cases than predicting no change. A defect's shift of the barrier had the measured sign in 9 of 9 cases in HSE06, as a median over sites, though 7 of those medians were under 0.1 eV. No formation energy or size of a shift was checked. The members also differ in their sites' own bonding. Each stack has its own density, of 6 to 11 × 10¹³ defects per cm², and no energy is corrected to a lone defect."], "members": [{"member": "Mo(110) with 5.6 more O per nm², on the oxide's (010) face, 10.6 Å from the electrode's outer plane at interface 2, in the monoclinic HfO₂, where Hf161 had seven O", "note": "Its charge state is −1 in HSE06, LAK and r²SCAN.", "HSE06": 2.43, "LAK": 2.27, "r²SCAN": 2.35}, {"member": "Mo(110), on the oxide's (010) face, 10.4 Å from the electrode's outer plane at interface 1, in the monoclinic HfO₂, where Hf156 had seven O", "note": "Its charge state is −1 in HSE06, LAK and r²SCAN.", "HSE06": 2.36, "LAK": 2.26, "r²SCAN": 2.3}, {"member": "Pt(111), on the oxide's (010) face, 10.5 Å from the electrode's outer plane at interface 2, in the monoclinic HfO₂, where Hf167 had seven O", "note": "Its charge state is −1 in HSE06, LAK and r²SCAN. With a free spin HSE06 makes a false magnet of this electrode (0.34 μB on its average atom), so its values here have no spin. With a free spin LAK makes a false magnet of this electrode (0.29 μB on its average atom), so its values here have no spin.", "HSE06": 3.38, "LAK": 3.23, "r²SCAN": 3.27}, {"member": "TaC(001), on the oxide's (001) face, 8.7 Å from the electrode's outer plane at interface 1, in the monoclinic HfO₂, where Hf209 had seven O", "note": "Its charge state is −1 in HSE06, LAK and r²SCAN. The electrode has drawn O outwards, so that the oxide's outer layers are rebuilt and have O vacancies of their own. ", "HSE06": 1.69, "LAK": 1.44, "r²SCAN": 1.64}, {"member": "TaN(001), on the oxide's (001) face, 8.8 Å from the electrode's outer plane at interface 2, in the monoclinic HfO₂, where Hf234 had seven O", "note": "Its charge state is −1 in LAK. In HSE06 charge −1 is only 0.06 eV higher. In r²SCAN charge −1 is only 0.05 eV higher. The clean oxide has filled states of its own in its gap, 0.5 eV under the Fermi level in r²SCAN. In HSE06 and r²SCAN the spins of far atoms differ from the clean stack's, which adds noise to that energy. The electrode has drawn O outwards, so that the oxide's outer layers are rebuilt and have O vacancies of their own. ", "HSE06": 1.46, "LAK": 1.44, "r²SCAN": 1.52}, {"member": "TiN(001) with 3.7 more O per nm², on the oxide's (010) face, 10.8 Å from the electrode's outer plane at interface 2, in the monoclinic HfO₂, where Hf205 had seven O", "note": "Its charge state is −1 in HSE06, LAK and r²SCAN. ", "HSE06": 2.55, "LAK": 2.5, "r²SCAN": 2.62}, {"member": "TiN(001) with 7.5 more O per nm², on the oxide's (010) face, 10.8 Å from the electrode's outer plane at interface 2, in the monoclinic HfO₂, where Hf206 had seven O", "note": "Its charge state is −1 in HSE06, LAK and r²SCAN. In HSE06 the spins of far atoms differ from the clean stack's, which adds noise to that energy.", "HSE06": 2.89, "LAK": 2.82, "r²SCAN": 2.94}, {"member": "TiN(001), on the oxide's (010) face, 10.7 Å from the electrode's outer plane at interface 1, in the monoclinic HfO₂, where Hf204 had seven O", "note": "Its charge state is −1 in HSE06, LAK and r²SCAN. The clean oxide has filled states of its own in its gap, 0.6 eV under the Fermi level in r²SCAN. The electrode has drawn O outwards, so that the oxide's outer layers are rebuilt and have O vacancies of their own. ", "HSE06": 1.62, "LAK": 1.55, "r²SCAN": 1.64}, {"member": "TiN(111), on the oxide's (001) face, 7.5 Å from the electrode's outer plane at interface 2, in the monoclinic HfO₂, where Hf271 had seven O", "LAK": 1.68, "r²SCAN": 1.76}, {"member": "Ti₃AlC(001), on the oxide's (001) face, 8.5 Å from the electrode's outer plane at interface 2, in the monoclinic HfO₂, where Hf197 had seven O", "note": "Its charge state is −1 in HSE06, LAK and r²SCAN. With a free spin HSE06 makes a false magnet of this electrode (0.12 μB on its average atom), so its values here have no spin. In LAK the spins of far atoms differ from the clean stack's, which adds noise to that energy.", "HSE06": 1.67, "LAK": 1.73, "r²SCAN": 1.71}, {"member": "W(110) with 5.6 more O per nm², on the oxide's (010) face, 10.6 Å from the electrode's outer plane at interface 2, in the monoclinic HfO₂, where Hf163 had seven O", "note": "Its charge state is −1 in HSE06, LAK and r²SCAN. In HSE06 the bonding also changed over 5 Å from the defect (W1–O238), which is particular to this model, and the bands' shifts include that dipole.", "HSE06": 2.51, "LAK": 2.34, "r²SCAN": 2.41}, {"member": "W(110), on the oxide's (010) face, 10.5 Å from the electrode's outer plane at interface 1, in the monoclinic HfO₂, where Hf159 had seven O", "note": "Its charge state is −1 in HSE06, LAK and r²SCAN.", "HSE06": 2.3, "LAK": 2.19, "r²SCAN": 2.21}], "agreement": {"margin": 0.05, "all methods": {"on_each_member's_sign": {"agree": 12, "disagree": 0}, "on_each_pair's_order": {"agree": 59, "disagree": 1, "too_close_to_tell": 6}}, "r²SCAN against LAK": {"on_each_member's_sign": {"agree": 12, "disagree": 0}, "on_each_pair's_order": {"agree": 62, "disagree": 0, "too_close_to_tell": 4}, "mean_difference": 0.0767, "mean_absolute_difference_as_percent_of_the_mean_size": 3.8, "mean_absolute_difference_in_changes_between_members_as_percent_of_their_mean_size": 9.5}, "HSE06 against LAK": {"on_each_member's_sign": {"agree": 11, "disagree": 0}, "on_each_pair's_order": {"agree": 49, "disagree": 1, "too_close_to_tell": 5}, "mean_difference": 0.0991, "mean_absolute_difference_as_percent_of_the_mean_size": 5.1, "mean_absolute_difference_in_changes_between_members_as_percent_of_their_mean_size": 14.4}}}]}